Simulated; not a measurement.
{"formula": "AgMn3Sn2S8", "space_group": "R3m", "property": "Bader charges", "method": {"name": "r²SCAN, with Bader's analysis of the density", "program": "our DFT code", "known_error": "In our tests on over 100 crystals, our DFT code's and VASP's mean charges of an element differed by 0.01 e in the median, and by about 0.3 e at most, in perchlorates, where our DFT code's match a calculation with all the electrons."}, "notes": ["Sites are numbered by element in the order of the structure's list, and are given only where an element's atoms differ by 0.05 e or more.", "A Bader charge is not an oxidation state: in a salt it's usually smaller, and in an alloy it also counts how the atoms share the space.", "Our own script averages the atoms' charges, and gives any maximum of the density on a bond between two like atoms of a non-metal or metalloid to those atoms.", "Electrons between the atoms, as in an electride, count as an atom's unless the density has a maximum there.", "The values leave out spin–orbit coupling.", "The remaining notes are on the crystal's structure and ground state.", "Without a U, r²SCAN can turn an insulating sulfide or selenide with moments into a metal, as r²SCAN did GaV₄S₈ in our tests, though most such metals had no gap in HSE06 either.", "r²SCAN can give a metal moments that are too large, or that the real one lacks, and can choose the wrong order."], "caution": "The crystal's structure or ground state is in some doubt; see the notes after the results.", "structure": {"cell": {"a": 7.425, "c": 18.574}, "sites": [["Ag", "3a", 0, 0, 0], ["Mn", "9b", 0.1565, 0.8435, 0.2019], ["Sn", "3a", 0, 0, 0.3594], ["Sn", "3a", 0, 0, 0.7322], ["S", "3a", 0, 0, 0.1306], ["S", "3a", 0, 0, 0.5984], ["S", "9b", 0.1558, 0.8442, 0.4537], ["S", "9b", 0.1764, 0.8236, 0.9465]], "relaxed_in": "r²SCAN", "starting_structure": "a calculated one from the Alexandria database"}, "values": {"mean_charges_e": {"Ag": 0.46, "Mn": 1.31, "Sn": 1.58, "S": -0.94}, "charges_of_unlike_sites_e": {"Sn1": 1.68, "Sn2": 1.48}, "mean_basin_volumes_Å3": {"Ag": 21.4, "Mn": 11.0, "Sn": 17.9, "S": 25.7}}, "ground_state": {"method": "r²SCAN", "program": "our DFT code", "energy_above_hull_meV_per_atom": 64, "magnetic_order": "antiferromagnetic", "kind_of_order_is_decided_in_this_method": false}, "notes_on_the_results": {"notes": ["The remaining notes are on the crystal's structure and ground state.", "The magnetic order is undecided, since the lowest states are too close to rank with confidence.", "In its magnetic order, a distortion strains the crystal by up to 0.5% and shifts atoms by up to 0.03 Å, which is averaged out in the structure that is given."]}, "run_times": {"this_property": ["Our DFT code, r²SCAN single point with Bader charges (28 atoms, 200 k-points, spin-polarised): 3.1 min on 16 vCPUs (AMD EPYC)."]}}